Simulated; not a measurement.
{"material": "amorphous HfO₂", "defect": "Si in place of Hf", "method": "These results are calculated by density functional theory, in the hybrid HSE06 unless a key names another functional. The film is modelled by 6 periodic cells, with no surface, which were chosen from 12 for a low energy and a wide gap. First the learned potential PET-MAD-S 1.6 quenched them from the melt at about 70 K/ps, with springs to keep hot anions from pairing. r²SCAN then aged each by keeping whichever of over 100 local disturbances lowered it, and r²SCAN+rVV10 relaxed it to zero stress. Plain r²SCAN then relaxed its atoms once more. Each site is a random Hf atom of a cell. The film only relaxes about the defect, and isn't melted or annealed with it, so an impurity that was there during growth may be bonded otherwise. Our plane-wave PAW DFT code relaxed each charge at fixed volume and spin, first in r²SCAN (500 eV) from distorted starts and from the neighbouring charges' structures, and then in HSE06 (450 eV) from the best of those, at Γ. Spin–orbit coupling and zero-point motion are left out. Charged cells have Kumagai and Oba's correction, and vertical levels that of Gake et al., both in our own code, with the film's dielectric constants from perturbation theory in r²SCAN, at Γ in one to three of its cells.", "known_error": "In our tests, mostly on vacancies, H and main-group guests in oxides and nitrides, a site's thermodynamic level in HSE06 moved by 0.05 eV in VASP at the same structures (root mean square), by 0.2 in a cell four times as large, and by 0.2 with 60% more starts, which moved a mean of six sites by 0.1. Most hardly moved, and a few by 1 eV or more. Those starts moved HSE06's vertical levels by 0.4 eV, and formation energies in both HSE06 and r²SCAN by 0.2, apart from two sites in Si₃N₄. Where we compared them, HSE06's gaps of such cells lay from about 1.5 eV under measured ones (SiO₂ and AlN) to about 1 over (Nb₂O₅), so whether a level near an edge is in a real film's gap isn't settled.", "check_against_measurements": "In HSE06, eleven vertical levels in amorphous oxides were 0.9 eV from measured absorption, photoemission and detrapping energies (root mean square), which misses our bar of 0.6, though an absorption also has the attraction that these leave out. The error in a change was 1.2 eV, against 2.1 for predicting none. HSE06's thermodynamic levels in two silicate glasses failed against redox potentials in melts: under 80% of pairs were in order, and changes were worse than predicting none. A melt compensates each charge and these cells don't, and the errors follow the defect's charge, by about 1 eV for each unit.", "definitions": "A level is the Fermi level at which two relaxed charges are equal in energy, whatever barrier lies between them. A vertical level keeps the atoms of its first charge, and has no attraction between electron and hole. Each method's edges are its own highest filled and lowest empty levels of the same cell with nothing added. They can be tail states, and they and the film's own traps can lie on the miscoordinated atoms that a fast quench leaves. U is the level at which a charge gains an electron less that at which it loses one. It is given only at sites where every carrier is on or beside the defect, and the spin on the Si changes in both steps with no bond between anions made or broken, so its mean needn't be the difference of the mean levels. A carrier counts as spread if under about half of it lies in a sphere of 15 atoms' volume. So small a cell can't hold a shallow, hydrogen-like state. A state with no unpaired electron is spin-restricted. Each method has its own state of each charge, which is the lowest that it found, except that one with a spread carrier has to be 0.7 eV lower to count, and one with a carrier trapped elsewhere 0.5 eV. Charges that weren't tried can be lower, as the film itself can trap further carriers. A bond is any contact within 0.45 Å of the covalent radii's sum that no third atom bridges at over 80°. Formation energies have the Fermi level at the method's own valence edge, and exchange atoms with Si and hcp Hf. They leave out what the glass itself gained, where undoing the defect shows a gain. If the Si held all the change, its formal valence would be the charge plus 4. An atom's spin or share is that in its Voronoi cell.", "charges_tried": ["+1", "0", "−1", "−2"], "site": "6 of 6", "place_angstrom": [1.08, 9.06, 5.13], "bonds_of_the_Hf_that_was_there_in_r2scan": "O at 1.95, O at 2.04, O at 2.10, O at 2.11, O at 2.11, O at 2.32, O at 2.81 Å", "the_host_cells_atoms_by_number_of_bonds_in_r2scan": {"Hf": {"5": 1, "6": 12, "7": 19, "8": 4}, "O": {"2": 3, "3": 42, "4": 25, "5": 2}}, "structure_before_relaxing_made_from_the_r2scan_host": {"lattice_angstrom": [[11.318, 0.218, -0.187], [0.216, 10.967, -0.018], [-0.187, -0.018, 10.689]], "positions_angstrom": {"Hf1": [10.1, 7.27, 6.88], "Hf2": [10.08, 7.34, -0.16], "Hf3": [4.22, 4.71, 1.27], "Hf4": [3.18, 8.56, 7.41], "Hf5": [4.3, 5.72, 5.97], "Hf6": [0.74, 1.91, 9.26], "Hf7": [3.31, 7.65, 10.53], "Hf8": [9.92, 6.94, 3.65], "Hf9": [4.31, 1.42, 3.61], "Hf10": [8.03, 4.73, 6.18], "Hf11": [7.99, 10.23, 10.1], "Hf12": [1.18, 5.61, 9.34], "Hf13": [7.8, 1.91, 4.42], "Hf14": [5.63, 3.45, 8.88], "Hf15": [8.94, 9.8, 5.06], "Hf16": [10.22, 3.78, 3.94], "Hf17": [-0.33, 9.79, 8.67], "Hf18": [8.78, 4.35, 9.51], "Hf19": [6.71, 10.39, 2.45], "Hf20": [6.57, 7.14, 8.35], "Hf21": [2.04, 3.28, 3.38], "Hf22": [1.45, 6.5, 2.17], "Hf23": [1.15, 5.49, 5.66], "Hf24": [7.9, 4.55, 2.11], "Hf25": [3.75, 8.6, 3.21], "Hf26": [6.62, 7.55, 4.53], "Hf27": [10.22, 2.08, 1.03], "Hf28": [1.9, 0.21, 1.03], "Hf29": [3.78, 1.9, 6.77], "Hf30": [4.54, -0.04, 9.56], "Hf31": [0.54, 1.5, 5.99], "Hf32": [6.94, 7.34, 1.05], "Hf33": [6.18, 10.42, 6.59], "Hf34": [10.05, 9.96, 1.89], "Hf35": [8.76, 1.84, 7.6], "O36": [9.69, 5.17, 2.56], "O37": [3.11, 9.21, 5.15], "O38": [9.78, 5.43, 5.28], "O39": [1.72, 8.12, 3.36], "O40": [7.88, 0.41, 6.14], "O41": [3.01, 9.28, 1.21], "O42": [3.91, 9.16, 9.28], "O43": [-0.02, 0.03, 1.91], "O44": [1.46, 3.71, 9.03], "O45": [4.67, 6.93, 7.61], "O46": [5.22, 1.12, 5.49], "O47": [6.82, 5.11, 8.75], "O48": [8.09, 9.11, 1.48], "O49": [5.84, 8.35, 2.53], "O50": [0.67, 3.43, 5.29], "O51": [7.43, 2.56, 8.99], "O52": [6.85, 9.63, 4.55], "O53": [2.89, 4.73, 4.82], "O54": [10.83, 1.2, 7.48], "O55": [6.56, 8.44, 6.69], "O56": [8.64, 3.49, 0.59], "O57": [6.64, 10.46, 8.54], "O58": [4.18, 3.32, 2.84], "O59": [8.41, 6.46, 7.53], "O60": [6.31, 1.42, 3.07], "O61": [10.65, 7.96, 8.67], "O62": [4.65, 7.15, 4.48], "O63": [10.56, 7.67, 1.81], "O64": [8.84, 0.55, 0.82], "O65": [4.28, 10.51, 7.26], "O66": [7.81, 4.04, 4.18], "O67": [8.43, 6.07, 0.42], "O68": [6.09, 5.48, 1.71], "O69": [6.28, 10.68, 0.41], "O70": [13.85, 1.58, 2.38], "O71": [8.97, 2.56, 2.78], "O72": [8.68, 7.77, 5.19], "O73": [9.27, 3.87, 7.57], "O74": [4.69, 10.48, 3.01], "O75": [0.48, 5.53, 3.71], "O76": [0.31, 5.68, 7.47], "O77": [3.1, 5.57, 10.33], "O78": [8.67, 10.98, 3.39], "O79": [-0.68, 5.29, -0.74], "O80": [1.95, 1.55, 7.47], "O81": [4.43, 3.86, 7.11], "O82": [10.03, 2.55, 9.59], "O83": [2.17, 4.61, 1.87], "O84": [4.95, 3.51, 10.67], "O85": [4.87, 1.65, 8.45], "O86": [10.4, 9.15, 3.78], "O87": [9.76, 2.22, 5.3], "O88": [2.78, 1.97, 4.98], "O89": [3.51, 6.84, 1.9], "O90": [2.57, 6.8, 6.28], "O91": [0.65, 10.94, 4.84], "O92": [10.21, 9.42, -0.15], "O93": [1.0, 6.91, 0.3], "O94": [5.38, 7.29, 10.3], "O95": [8.98, 0.03, 8.69], "O96": [7.32, 2.83, 6.29], "O97": [11.37, 7.46, 5.24], "O98": [12.01, 2.19, 11.05], "O99": [2.2, 7.41, 8.86], "O100": [10.13, 9.39, 6.61], "O101": [0.15, 2.76, 2.81], "O102": [7.8, 8.15, 9.74], "O103": [3.03, 0.9, 10.38], "O104": [7.86, 6.76, 3.06], "O105": [1.33, 9.34, 7.2], "O106": [0.72, -0.22, 9.83], "O107": [6.39, 5.84, 5.77], "Si108": [1.08, 9.06, 5.13]}}, "gap_in_hse06_ev": 5.61, "gap_in_r2scan_ev": 4.49, "levels": [{"charges": "+1/0", "above_valence_edge_in_hse06_ev": 0.69, "below_conduction_edge_in_hse06_ev": 4.92, "above_valence_edge_in_r2scan_ev": 0.07, "notes_on_hse06": ["Here the spin changes on the atoms beside the Si, and hardly on the Si itself."]}, {"charges": "0/−1", "above_valence_edge_in_hse06_ev": 4.93, "below_conduction_edge_in_hse06_ev": 0.68, "above_valence_edge_in_r2scan_ev": 4.58, "notes_on_hse06": ["Here a carrier lies mainly on the film's atoms beyond the defect's first neighbours at charge −1, in a trap that the film has anyway or that the defect made."]}, {"charges": "−1/−2", "above_valence_edge_in_hse06_ev": 4.08, "below_conduction_edge_in_hse06_ev": 1.53, "above_valence_edge_in_r2scan_ev": 2.82, "notes_on_hse06": ["Here a carrier lies mainly on the film's atoms beyond the defect's first neighbours at charge −1, in a trap that the film has anyway or that the defect made."]}, {"charges": "0/−2", "above_valence_edge_in_hse06_ev": 4.5, "below_conduction_edge_in_hse06_ev": 1.11, "above_valence_edge_in_r2scan_ev": 3.7}], "vertical_levels": [{"from_charge": "+1", "to_charge": "0", "above_valence_edge_in_hse06_ev": 2.35, "below_conduction_edge_in_hse06_ev": 3.26}, {"from_charge": "−2", "to_charge": "−1", "above_valence_edge_in_hse06_ev": 2.13, "below_conduction_edge_in_hse06_ev": 3.48}], "states_in_hse06": [{"charge": "+1", "unpaired_electrons": 1, "carriers": "on or beside the defect", "lowest_of_the_charges_tried_at_fermi_levels": "below 0.69 eV", "formation_energy_in_r2scan_ev": 3.51, "correction_included_in_hse06_ev": -0.17, "bonds_of_the_added_Si": "O at 1.65, O at 1.72, O at 1.75, O at 1.76, O at 1.87 Å", "atoms_with_most_spin": [{"atom": "O37", "spin": 0.63, "from_the_added_atom_angstrom": 1.8, "bonds": "Si at 1.76, Hf at 2.28, Hf at 2.44 Å"}, {"atom": "O39", "spin": 0.31, "from_the_added_atom_angstrom": 1.9, "bonds": "Si at 1.87, Hf at 2.15, Hf at 2.18 Å"}], "other_minima": [{"uncorrected_energy_over_this_in_hse06_ev": -0.38, "unpaired_electrons": 1, "carriers": "some trapped elsewhere in the film"}, {"uncorrected_energy_over_this_in_hse06_ev": -0.29, "unpaired_electrons": 1, "carriers": "some trapped elsewhere in the film"}], "unpaired_electrons_tried_in_either_method": [1], "starts": {"HSE06": 4, "r²SCAN": 11}, "largest_force_ev_per_angstrom": 0.012, "relaxed_positions_of_atoms_that_moved_over_0.15_angstrom": {"Hf2": [10.34, 7.28, -0.04], "Hf4": [3.13, 8.41, 7.51], "Hf6": [0.78, 1.8, 9.15], "Hf11": [7.81, 10.28, 10.1], "Hf12": [1.27, 5.44, 9.39], "Hf17": [-0.51, 9.77, 8.72], "Hf18": [8.84, 4.4, 9.36], "Hf23": [1.16, 5.34, 5.81], "Hf24": [8.02, 4.65, 2.06], "Hf29": [3.57, 2.38, 6.66], "Hf30": [4.38, -0.02, 9.44], "Hf31": [0.54, 1.19, 5.83], "Hf34": [9.94, 10.07, 1.86], "O37": [2.9, 9.11, 5.19], "O38": [9.95, 5.48, 5.3], "O39": [1.77, 8.14, 3.72], "O41": [2.9, 9.27, 1.33], "O42": [3.65, 9.18, 9.4], "O44": [1.58, 3.6, 8.82], "O46": [4.96, 1.26, 5.62], "O48": [7.99, 9.21, 1.41], "O50": [0.63, 3.28, 5.31], "O53": [2.94, 4.28, 5.39], "O54": [10.82, 1.07, 7.39], "O56": [8.73, 3.64, 0.48], "O57": [6.52, 10.7, 8.52], "O58": [4.14, 3.38, 3.04], "O59": [8.51, 6.35, 7.64], "O63": [10.85, 7.56, 1.91], "O65": [4.27, 10.14, 7.23], "O66": [7.97, 4.12, 4.16], "O67": [8.56, 6.27, 0.44], "O69": [6.11, 10.75, 0.39], "O70": [13.9, 1.66, 2.25], "O75": [0.69, 5.42, 3.85], "O77": [3.16, 5.45, 10.41], "O80": [1.9, 1.46, 7.33], "O81": [4.62, 4.08, 7.3], "O84": [4.97, 3.35, 10.8], "O85": [4.57, 1.74, 8.32], "O86": [9.99, 9.02, 3.59], "O87": [9.84, 2.03, 5.11], "O88": [2.55, 1.71, 4.89], "O91": [0.52, 10.34, 4.96], "O92": [10.08, 9.36, -0.1], "O93": [1.17, 6.83, 0.36], "O94": [5.24, 7.27, 10.39], "O97": [11.46, 7.66, 5.24], "O99": [2.23, 7.21, 8.88], "O100": [9.93, 9.35, 6.75], "O102": [7.47, 8.28, 9.68], "O103": [2.83, 0.91, 10.22], "O105": [1.26, 9.07, 7.04], "Si108": [1.16, 8.87, 5.33]}}, {"charge": "0", "unpaired_electrons": 0, "lowest_of_the_charges_tried_at_fermi_levels": "above 0.69 eV and below 4.50 eV", "formation_energy_in_r2scan_ev": 3.58, "bonds_of_the_added_Si": "O at 1.67, O at 1.70, O at 1.80, O at 1.81, O at 1.87 Å", "other_minima": [{"uncorrected_energy_over_this_in_hse06_ev": 0.11, "unpaired_electrons": 0}], "unpaired_electrons_tried_in_either_method": [0], "starts": {"HSE06": 3, "r²SCAN": 13}, "largest_force_ev_per_angstrom": 0.017, "relaxed_positions_of_atoms_that_moved_over_0.15_angstrom": {"Hf2": [10.28, 7.29, -0.09], "Hf11": [7.84, 10.28, 10.08], "Hf12": [1.27, 5.49, 9.38], "Hf18": [8.83, 4.4, 9.34], "Hf23": [1.16, 5.35, 5.79], "Hf24": [8.01, 4.65, 2.04], "Hf29": [3.57, 2.39, 6.65], "Hf30": [4.38, -0.01, 9.43], "Hf31": [0.56, 1.18, 5.81], "O37": [2.95, 9.06, 5.29], "O38": [9.94, 5.47, 5.29], "O39": [1.65, 8.14, 3.57], "O41": [2.89, 9.3, 1.33], "O42": [3.61, 9.21, 9.4], "O44": [1.57, 3.63, 8.83], "O46": [4.96, 1.27, 5.62], "O48": [7.98, 9.2, 1.42], "O50": [0.63, 3.29, 5.28], "O53": [2.95, 4.28, 5.37], "O54": [10.83, 1.08, 7.37], "O55": [6.68, 8.54, 6.73], "O56": [8.73, 3.63, 0.47], "O57": [6.56, 10.75, 8.52], "O58": [4.14, 3.36, 3.02], "O59": [8.52, 6.35, 7.62], "O63": [10.76, 7.57, 1.86], "O65": [4.31, 10.21, 7.33], "O66": [7.96, 4.12, 4.14], "O67": [8.52, 6.25, 0.42], "O69": [6.12, 10.73, 0.38], "O71": [8.93, 2.65, 2.65], "O74": [4.62, 10.45, 3.14], "O75": [0.65, 5.44, 3.82], "O80": [1.91, 1.48, 7.32], "O81": [4.62, 4.09, 7.3], "O82": [10.03, 2.52, 9.44], "O84": [4.96, 3.4, 10.8], "O85": [4.57, 1.77, 8.32], "O86": [10.01, 9.03, 3.6], "O87": [9.85, 2.02, 5.08], "O88": [2.55, 1.72, 4.88], "O91": [0.61, 10.35, 4.93], "O92": [10.06, 9.36, -0.11], "O94": [5.22, 7.29, 10.4], "O97": [11.5, 7.65, 5.23], "O99": [2.24, 7.24, 8.86], "O100": [9.91, 9.36, 6.71], "O102": [7.48, 8.28, 9.67], "O103": [2.83, 0.92, 10.21], "O105": [1.21, 9.09, 7.05], "Si108": [1.27, 8.85, 5.26]}}, {"charge": "−1", "unpaired_electrons": 1, "carriers": "some trapped elsewhere in the film", "formation_energy_in_r2scan_ev": 8.16, "correction_included_in_hse06_ev": 0.32, "bonds_of_the_added_Si": "O at 1.66, O at 1.71, O at 1.72, O at 1.72, O at 1.90 Å", "atoms_with_most_spin": [{"atom": "Hf8", "spin": 0.22, "from_the_added_atom_angstrom": 3.4, "bonds": "O at 2.08, O at 2.09, O at 2.09, O at 2.17, O at 2.25, O at 2.27, O at 2.30, O at 2.54 Å"}, {"atom": "Hf15", "spin": 0.17, "from_the_added_atom_angstrom": 3.3, "bonds": "O at 2.05, O at 2.06, O at 2.08, O at 2.08, O at 2.10, O at 2.13 Å"}, {"atom": "Hf34", "spin": 0.13, "from_the_added_atom_angstrom": 3.7, "bonds": "O at 1.97, O at 2.15, O at 2.17, O at 2.19, O at 2.19, O at 2.22, O at 2.23 Å"}], "other_minima": [{"uncorrected_energy_over_this_in_hse06_ev": 0.57, "unpaired_electrons": 1, "carriers": "on or beside the defect"}], "unpaired_electrons_tried_in_either_method": [1], "starts": {"HSE06": 2, "r²SCAN": 14}, "largest_force_ev_per_angstrom": 0.024, "relaxed_positions_of_atoms_that_moved_over_0.15_angstrom": {"Hf11": [7.79, 10.2, 10.1], "Hf17": [-0.61, 9.8, 8.82], "Hf22": [1.52, 6.66, 2.29], "Hf25": [3.94, 8.59, 3.39], "Hf31": [0.54, 1.37, 5.9], "Hf33": [5.94, 10.27, 6.43], "O37": [4.44, 9.04, 5.39], "O39": [1.89, 8.32, 3.81], "O41": [2.86, 9.27, 1.23], "O55": [6.79, 8.42, 6.7], "O57": [6.46, 10.39, 8.48], "O59": [8.54, 6.34, 7.6], "O62": [4.78, 6.78, 4.31], "O63": [10.65, 7.85, 1.91], "O65": [4.12, 10.69, 7.32], "O67": [8.5, 6.19, 0.53], "O83": [2.18, 4.76, 1.95], "O86": [10.69, 9.4, 4.0], "O87": [9.84, 2.09, 5.14], "O90": [2.68, 6.67, 6.29], "O91": [1.08, 10.73, 4.87], "O94": [5.27, 7.33, 10.41], "O95": [8.79, 0.06, 8.74], "O103": [2.85, 0.87, 10.29], "O105": [1.53, 9.07, 6.54], "O107": [6.48, 5.85, 5.94], "Si108": [0.88, 9.04, 5.01]}}, {"charge": "−2", "unpaired_electrons": 0, "carriers": "on or beside the defect", "lowest_of_the_charges_tried_at_fermi_levels": "above 4.50 eV", "formation_energy_in_r2scan_ev": 10.98, "correction_included_in_hse06_ev": 0.79, "bonds_of_the_added_Si": "O at 1.66, O at 1.71, O at 1.76, Hf at 2.73 Å", "other_minima": [{"uncorrected_energy_over_this_in_hse06_ev": 0.75, "unpaired_electrons": 0, "carriers": "some trapped elsewhere in the film"}], "unpaired_electrons_tried_in_either_method": [0, 2], "starts": {"HSE06": 2, "r²SCAN": 22}, "largest_force_ev_per_angstrom": 0.009, "relaxed_positions_of_atoms_that_moved_over_0.15_angstrom": {"Hf2": [10.36, 7.26, -0.01], "Hf3": [4.3, 4.61, 1.35], "Hf4": [2.91, 8.52, 7.49], "Hf9": [4.15, 1.18, 3.64], "Hf12": [1.24, 5.42, 9.42], "Hf17": [-0.43, 9.72, 8.78], "Hf19": [6.77, 10.52, 2.29], "Hf22": [1.58, 6.64, 2.38], "Hf23": [1.12, 5.44, 5.81], "Hf25": [3.92, 8.78, 2.87], "Hf29": [3.64, 2.42, 6.61], "Hf30": [4.4, -0.05, 9.36], "Hf31": [0.59, 1.31, 5.89], "O37": [3.46, 10.16, 4.32], "O39": [1.99, 8.25, 3.66], "O41": [2.81, 9.22, 1.18], "O42": [3.79, 9.12, 9.42], "O44": [1.59, 3.6, 8.93], "O46": [4.97, 1.23, 5.59], "O47": [6.8, 5.1, 8.91], "O53": [2.97, 4.39, 5.28], "O57": [6.56, 10.67, 8.44], "O58": [4.14, 3.21, 2.98], "O60": [6.24, 1.38, 3.21], "O62": [4.64, 7.31, 4.52], "O63": [10.85, 7.67, 1.94], "O65": [4.25, 10.18, 7.28], "O67": [8.58, 6.24, 0.43], "O69": [6.27, 10.79, 0.24], "O74": [4.77, 10.62, 2.35], "O75": [0.67, 5.51, 3.8], "O77": [3.18, 5.38, 10.41], "O79": [-0.59, 5.18, -0.65], "O81": [4.63, 4.12, 7.27], "O83": [2.31, 4.73, 2.06], "O84": [4.99, 3.33, 10.81], "O85": [4.59, 1.76, 8.3], "O86": [10.11, 9.06, 3.71], "O87": [9.83, 2.05, 5.16], "O88": [2.58, 1.83, 4.91], "O91": [0.94, 10.55, 4.96], "O93": [1.16, 6.77, 0.41], "O99": [2.22, 7.13, 8.88], "O100": [9.95, 9.33, 6.77], "O102": [7.51, 8.28, 9.67], "O103": [2.78, 0.83, 10.14], "O105": [1.27, 9.46, 7.83], "O106": [0.39, -0.12, 10.05], "Si108": [2.12, 9.37, 5.02]}}]}